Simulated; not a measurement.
{"material": "amorphous HfSiO₄", "defect": "H in place of O", "method": "These results are calculated by density functional theory, in the hybrid HSE06 unless a key names another functional. The film is modelled by 6 periodic cells, with no surface, which were chosen from 8 for a low energy, a wide gap and few dangling bonds. First the learned potential PET-MAD-S 1.6 quenched them from the melt at about 70 K/ps, with springs to keep hot anions from pairing. r²SCAN then aged each by keeping whichever of over 100 local disturbances lowered it, and r²SCAN+rVV10 relaxed it to zero stress. Plain r²SCAN then relaxed its atoms once more. Each site is a random O atom of a cell. The film only relaxes about the defect, and isn't melted or annealed with it, so an impurity that was there during growth may be bonded otherwise. Our plane-wave PAW DFT code relaxed each charge at fixed volume and spin, first in r²SCAN (500 eV) from distorted starts and from the neighbouring charges' structures, and then in HSE06 (450 eV) from the best of those, at Γ. Spin–orbit coupling and zero-point motion are left out. Charged cells have Kumagai and Oba's correction, and vertical levels that of Gake et al., both in our own code, with the film's dielectric constants from perturbation theory in r²SCAN, at Γ in one to three of its cells.", "known_error": "In our tests, mostly on vacancies, H and main-group guests in oxides and nitrides, a site's thermodynamic level in HSE06 moved by 0.05 eV in VASP at the same structures (root mean square), by 0.2 in a cell four times as large, and by 0.2 with 60% more starts, which moved a mean of six sites by 0.1. Most hardly moved, and a few by 1 eV or more. Those starts moved HSE06's vertical levels by 0.4 eV, and formation energies in both HSE06 and r²SCAN by 0.2, apart from two sites in Si₃N₄. Where we compared them, HSE06's gaps of such cells lay from about 1.5 eV under measured ones (SiO₂ and AlN) to about 1 over (Nb₂O₅), so whether a level near an edge is in a real film's gap isn't settled.", "check_against_measurements": "In HSE06, eleven vertical levels in amorphous oxides were 0.9 eV from measured absorption, photoemission and detrapping energies (root mean square), which misses our bar of 0.6, though an absorption also has the attraction that these leave out. The error in a change was 1.2 eV, against 2.1 for predicting none. HSE06's thermodynamic levels in two silicate glasses failed against redox potentials in melts: under 80% of pairs were in order, and changes were worse than predicting none. A melt compensates each charge and these cells don't, and the errors follow the defect's charge, by about 1 eV for each unit.", "definitions": "A level is the Fermi level at which two relaxed charges are equal in energy, whatever barrier lies between them. A vertical level keeps the atoms of its first charge, and has no attraction between electron and hole. Each method's edges are its own highest filled and lowest empty levels of the same cell with nothing added. They can be tail states, and they and the film's own traps can lie on the miscoordinated atoms that a fast quench leaves. U is the level at which a charge gains an electron less that at which it loses one. It is given only at sites where every carrier is on or beside the defect, so its mean needn't be the difference of the mean levels. A carrier counts as spread if under about half of it lies in a sphere of 15 atoms' volume. So small a cell can't hold a shallow, hydrogen-like state. A state with no unpaired electron is spin-restricted. Each method has its own state of each charge, which is the lowest that it found, except that one with a spread carrier has to be 0.7 eV lower to count, and one with a carrier trapped elsewhere 0.5 eV. Charges that weren't tried can be lower, as the film itself can trap further carriers. A bond is any contact within 0.45 Å of the covalent radii's sum that no third atom bridges at over 80°. Formation energies have the Fermi level at the method's own valence edge, and exchange atoms with H₂ molecules and O₂ molecules. They leave out what the glass itself gained, where undoing the defect shows a gain. An atom's spin or share is that in its Voronoi cell.", "charges_tried": ["+1", "0", "−1"], "site": "6 of 6", "place_angstrom": [2.45, 2.82, 10.64], "bonds_of_the_O_that_was_there_in_r2scan": "Si at 1.62, Si at 1.62 Å", "the_host_cells_atoms_by_number_of_bonds_in_r2scan": {"Hf": {"5": 3, "6": 12, "7": 3}, "O": {"2": 36, "3": 36}, "Si": {"4": 18}}, "structure_before_relaxing_made_from_the_r2scan_host": {"lattice_angstrom": [[11.503, -0.005, 0.246], [-0.005, 11.708, -0.087], [0.246, -0.087, 11.244]], "positions_angstrom": {"Hf1": [4.73, 9.12, 5.4], "Hf2": [11.22, 11.03, 1.56], "Hf3": [3.26, 10.63, 8.06], "Hf4": [6.1, 2.56, 10.02], "Hf5": [11.15, 4.14, 5.41], "Hf6": [0.31, 0.24, 9.45], "Hf7": [7.0, 9.18, 3.42], "Hf8": [7.96, 3.81, 1.02], "Hf9": [5.01, 0.48, 4.88], "Hf10": [8.44, 10.36, 5.98], "Hf11": [10.75, 2.57, 1.66], "Hf12": [3.76, 6.9, 3.51], "Hf13": [0.2, 5.58, 2.58], "Hf14": [6.19, 4.19, 4.73], "Hf15": [1.15, 3.53, 7.86], "Hf16": [9.31, 4.44, 9.1], "Hf17": [8.78, 1.14, 3.91], "Hf18": [2.84, 3.65, 4.81], "O19": [5.08, 11.12, 8.54], "O20": [7.39, 2.62, 5.31], "O21": [8.07, 10.08, 10.47], "O22": [9.92, 3.2, 11.4], "O23": [4.56, 1.51, 2.3], "O24": [4.51, 2.45, 4.93], "O25": [8.38, 10.76, 4.04], "O26": [1.13, 10.72, 4.95], "O27": [1.14, 11.14, 7.56], "O28": [5.47, 7.88, 3.83], "O29": [8.85, 7.53, 6.06], "O30": [4.18, 7.17, 1.52], "O31": [10.13, 10.99, 9.15], "O32": [10.37, 10.15, 6.42], "O33": [10.85, 6.95, 7.58], "O34": [1.98, 6.53, 2.33], "O35": [0.61, 4.25, 0.92], "O36": [5.68, 4.45, 6.58], "O37": [0.27, 2.0, 8.65], "O38": [9.81, 2.66, 5.28], "O39": [4.0, 8.75, 7.37], "O40": [4.64, 1.43, 10.72], "O41": [2.02, 6.72, 7.61], "O42": [6.63, 2.12, 0.71], "O43": [2.31, 2.56, 3.18], "O44": [0.53, 8.11, 9.31], "O45": [8.84, 2.58, 2.45], "O46": [6.76, 9.24, 5.72], "O47": [8.51, 5.93, 8.13], "O48": [2.34, 0.88, 1.07], "O49": [6.34, 3.58, 2.67], "O50": [1.36, 5.11, 4.4], "O51": [9.48, 10.23, 1.32], "O52": [10.56, 0.79, 2.93], "O53": [6.78, 1.02, 3.3], "O54": [6.97, 9.44, 1.51], "O55": [10.72, 6.71, 1.57], "O56": [3.85, 10.98, 6.02], "O57": [3.78, 7.14, 5.62], "O58": [7.65, 5.52, 4.67], "O59": [10.01, 5.72, 10.44], "O60": [7.64, 3.94, 10.27], "O61": [2.98, 5.41, 11.24], "O62": [4.44, 6.16, 8.07], "O63": [8.8, 0.68, 6.1], "O64": [1.87, 8.01, 0.22], "O65": [6.29, 0.24, 6.39], "O66": [1.07, 8.8, 6.71], "O67": [2.98, 0.01, 3.55], "O68": [2.47, 0.39, 9.62], "O69": [3.12, 4.03, 7.05], "O70": [11.27, 0.98, 0.4], "O71": [0.74, 10.19, 10.8], "O72": [3.01, 9.03, 3.99], "O73": [6.84, 1.36, 8.74], "O74": [4.89, 3.74, 9.03], "O75": [7.73, 10.74, 7.99], "O76": [4.26, 5.01, 4.05], "O77": [1.16, 2.95, 5.82], "O78": [8.34, 5.67, 1.42], "O79": [8.46, 7.83, 3.58], "O80": [10.28, 5.95, 4.47], "O81": [1.17, 4.69, 9.47], "O82": [10.96, 4.36, 7.49], "O83": [5.42, 10.47, 3.91], "O84": [8.8, 7.98, 0.19], "O85": [8.98, 8.61, 8.41], "O86": [11.08, 3.72, 3.33], "O87": [8.7, 2.96, 7.78], "O88": [1.09, 10.15, 2.43], "O89": [2.82, 9.36, 9.46], "Si90": [2.98, 1.28, 2.51], "Si91": [8.6, 2.3, 6.36], "Si92": [3.53, 7.18, 7.22], "Si93": [1.56, 8.88, 10.3], "Si94": [0.46, 10.25, 6.33], "Si95": [6.07, 2.03, 2.23], "Si96": [6.41, 0.03, 7.99], "Si97": [2.75, 6.85, 0.89], "Si98": [9.26, 7.24, 7.6], "Si99": [3.07, 1.34, 10.81], "Si100": [0.71, 7.64, 7.78], "Si101": [1.84, 4.31, 10.87], "Si102": [9.43, 6.55, 0.59], "Si103": [4.55, 4.57, 7.71], "Si104": [8.79, 6.67, 4.64], "Si105": [8.82, 10.08, 9.07], "Si106": [8.27, 9.43, 0.6], "Si107": [2.06, 10.32, 3.7], "H108": [2.45, 2.82, 10.64]}}, "gap_in_hse06_ev": 5.85, "gap_in_r2scan_ev": 4.68, "levels": [{"charges": "+1/0", "above_valence_edge_in_hse06_ev": 3.94, "below_conduction_edge_in_hse06_ev": 1.92, "above_valence_edge_in_r2scan_ev": 3.08, "notes_on_hse06": ["Here the spin changes on the atoms beside the H, and hardly on the H itself."]}, {"charges": "0/−1", "above_valence_edge_in_hse06_ev": 4.15, "below_conduction_edge_in_hse06_ev": 1.7, "above_valence_edge_in_r2scan_ev": 3.37, "notes_on_hse06": ["Here the spin changes on the atoms beside the H, and hardly on the H itself."]}], "vertical_levels": [{"from_charge": "0", "to_charge": "+1", "above_valence_edge_in_hse06_ev": 1.22, "below_conduction_edge_in_hse06_ev": 4.63}, {"from_charge": "0", "to_charge": "−1", "above_valence_edge_in_hse06_ev": 5.84, "below_conduction_edge_in_hse06_ev": 0.01}, {"from_charge": "−1", "to_charge": "0", "above_valence_edge_in_hse06_ev": 2.14, "below_conduction_edge_in_hse06_ev": 3.71}], "u_by_charge_in_hse06_ev": {"0": 0.21}, "states_in_hse06": [{"charge": "+1", "unpaired_electrons": 0, "lowest_of_the_charges_tried_at_fermi_levels": "below 3.94 eV", "formation_energy_in_hse06_ev": 2.3, "formation_energy_in_r2scan_ev": 3.24, "correction_included_in_hse06_ev": 0.14, "bonds_of_the_added_H": "Si at 1.64, Si at 1.64 Å", "unpaired_electrons_tried_in_either_method": [0], "starts": {"HSE06": 1, "r²SCAN": 10}, "largest_force_ev_per_angstrom": 0.031, "relaxed_positions_of_atoms_that_moved_over_0.15_angstrom": {"O81": [1.44, 4.44, 9.46], "H108": [2.56, 2.8, 10.86]}}, {"charge": "0", "unpaired_electrons": 1, "carriers": "on or beside the defect", "lowest_of_the_charges_tried_at_fermi_levels": "above 3.94 eV and below 4.15 eV", "formation_energy_in_hse06_ev": 6.24, "formation_energy_in_r2scan_ev": 6.32, "bonds_of_the_added_H": "Si at 1.46 Å", "atoms_with_most_spin": [{"atom": "Si99", "spin": 0.68, "from_the_added_atom_angstrom": 2.8, "bonds": "O at 1.59, O at 1.66, O at 1.69 Å"}], "unpaired_electrons_tried_in_either_method": [1], "starts": {"HSE06": 1, "r²SCAN": 13}, "largest_force_ev_per_angstrom": 0.04, "relaxed_positions_of_atoms_that_moved_over_0.15_angstrom": {"O40": [4.52, 1.53, 10.73], "O61": [2.97, 5.62, 11.24], "O64": [1.87, 8.18, 0.33], "O81": [1.46, 4.41, 9.52], "Si97": [2.75, 7.0, 0.94], "Si99": [3.49, 0.34, 10.97], "Si101": [2.07, 4.3, 10.99], "H108": [2.91, 3.12, 11.12]}}, {"charge": "−1", "unpaired_electrons": 0, "carriers": "on or beside the defect", "lowest_of_the_charges_tried_at_fermi_levels": "above 4.15 eV", "formation_energy_in_hse06_ev": 10.39, "formation_energy_in_r2scan_ev": 9.69, "correction_included_in_hse06_ev": 0.22, "bonds_of_the_added_H": "Si at 1.53 Å", "shortest_new_or_shortened_unbridged_contacts_between_the_films_cations": ["Si99–Si101 at 2.56 Å"], "unpaired_electrons_tried_in_either_method": [0, 2], "starts": {"HSE06": 1, "r²SCAN": 23}, "largest_force_ev_per_angstrom": 0.026, "relaxed_positions_of_atoms_that_moved_over_0.15_angstrom": {"Hf4": [5.93, 2.6, 10.06], "Hf13": [0.31, 5.49, 2.5], "Hf16": [9.24, 4.35, 9.25], "O23": [4.57, 1.36, 2.34], "O29": [8.86, 7.27, 6.14], "O33": [10.77, 6.97, 7.84], "O34": [1.96, 6.69, 2.42], "O35": [0.77, 4.07, 0.94], "O37": [0.1, 2.02, 8.58], "O40": [4.42, 1.57, 10.72], "O44": [0.67, 8.07, 9.46], "O47": [8.45, 5.89, 8.33], "O54": [7.06, 9.3, 1.56], "O59": [10.15, 5.67, 10.42], "O61": [2.52, 5.76, 11.18], "O64": [2.0, 8.37, 0.43], "O66": [0.93, 8.79, 6.83], "O68": [2.37, 0.5, 9.57], "O73": [6.72, 1.46, 8.72], "O81": [1.84, 4.14, 9.5], "O82": [11.09, 4.42, 7.44], "O85": [8.81, 8.62, 8.36], "Si93": [1.64, 8.99, 10.38], "Si97": [2.67, 7.0, 0.93], "Si98": [9.18, 7.16, 7.71], "Si99": [2.8, 1.57, 10.84], "Si101": [2.3, 4.06, 11.06], "H108": [3.67, 3.86, 11.69]}}]}